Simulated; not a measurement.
{"formula": "CaCuAu11", "space_group": "C2/m", "property": "Mössbauer parameters", "of": {"nucleus": "197Au"}, "method": {"name": "r²SCAN", "program": "dft", "known_error": "Those of linear gold(I) were 11 to 38% too small, and those of square-planar gold(III) up to 1.9 mm/s off, most of all where the measured one is near zero."}, "notes": ["Spin–orbit coupling is left out, which can move the gradients at and beside Au. In our tests it moved some heavy elements' by next to nothing, and Bi's in Bi₂Se₃ by over half.", "Where the asymmetry is near 1, the signs and Vzz's axis say little."], "values": {"sites": {"Au1": {"isomer_shift_mm_per_s": null, "quadrupole_splitting_mm_per_s": 2.02, "Vzz_1e21_V_per_m2": 17.8, "asymmetry": 0.68, "Vzz_axis": "at 73° to its shortest bond (to Au)"}, "Au2": {"isomer_shift_mm_per_s": null, "quadrupole_splitting_mm_per_s": -2.05, "Vzz_1e21_V_per_m2": -17.6, "asymmetry": 0.79, "Vzz_axis": "at 41° to its shortest bond (to Au)"}, "Au3": {"isomer_shift_mm_per_s": null, "quadrupole_splitting_mm_per_s": -2.26, "Vzz_1e21_V_per_m2": -21.1, "asymmetry": 0.26, "Vzz_axis": "at 35° to its shortest bond (to Cu)"}, "Au4": {"isomer_shift_mm_per_s": null, "quadrupole_splitting_mm_per_s": -1.58, "Vzz_1e21_V_per_m2": -13.3, "asymmetry": 0.89, "Vzz_axis": "at 49° to its shortest bond (to Cu)"}}}, "structure": {"cell": {"a": 5.571, "b": 13.354, "c": 7.006, "beta": 112.01}, "sites": [["Ca", "2a", 0, 0, 0], ["Cu", "2d", 0, 0.5, 0.5], ["Au", "2c", 0, 0, 0.5], ["Au", "4e", 0.25, 0.25, 0], ["Au", "8j", 0.0965, 0.3947, 0.2196], ["Au", "8j", 0.1839, 0.1678, 0.352]], "relaxed_in": "r²SCAN", "starting_structure": "a calculated one from the Alexandria database"}, "ground_state": {"method": "r²SCAN", "program": "dft", "energy_above_hull_meV_per_atom": 21, "magnetic_order": "none"}, "notes_on_the_results": {"notes": ["The parameters are for atoms at rest. Velocities are for the γ ray of 77.3 keV. The splitting has the sign of eQVzz, for the ground level's tabulated quadrupole moment Q of +547 mb (Stone, IAEA, INDC(NDS)-0833, 2021). A site's number counts its element's sites in the structure's order.", "At Au1 the isomer shift comes out as +0.69 mm/s.", "At Au2 the isomer shift comes out as +0.31 mm/s.", "At Au3 the isomer shift comes out as +0.88 mm/s.", "At Au4 the isomer shift comes out as +0.57 mm/s.", "By Löwdin's projections in the DFT code, Au1's d orbitals hold 9.73 electrons, and dxy + dx²−y² − (dxz + dyz)/2 − dz² is −0.03, with z along the axis of Vzz; Au2's d orbitals hold 9.74 electrons, and dxy + dx²−y² − (dxz + dyz)/2 − dz² is +0.03, with z along the axis of Vzz; Au3's d orbitals hold 9.76 electrons, and dxy + dx²−y² − (dxz + dyz)/2 − dz² is +0.03, with z along the axis of Vzz. These counts move charge from anions to cations, so they compare only between sites with like neighbours, and to about 0.03 electron. A positive imbalance makes Vzz more positive, but uneven p orbitals, which aren't counted, often outweigh it.", "The isomer shift is against a source in Pt, from the density at the nucleus by a straight line that is fitted to the measured shifts of 12 sites. It misses those by nearly a fifth of their range, so the shift isn't given as a value."]}, "run_times": {"this_property": ["r²SCAN single point with electric field gradients (13 atoms, 864 k-points): 1.8 min on 16 vCPUs (Intel Xeon).", "r²SCAN single point with electric field gradients on a coarser k-mesh as a check (13 atoms, 420 k-points): 82 s on 4 vCPUs (Intel Xeon).", "r²SCAN single point (13 atoms, 420 k-points): 25 s on 16 vCPUs (AMD EPYC).", "Together these used 41 vCPU-minutes."]}}